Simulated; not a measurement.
{"material": "amorphous Si₀.₆Hf₀.₄O₁.₂₂N₀.₅₂ on 4H-SiC", "family": "amorphous insulators on GaN and silicon carbide", "design": {"channel": "4H-SiC", "host": "Si", "guest": "Hf", "share": 0.4, "nitrogen": 0.3}, "what": "one cell of amorphous Si₀.₆Hf₀.₄O₁.₂₂N₀.₅₂", "formula": "Hf17N22O51Si25", "method": "Quenched from the melt with the learned potential PET-MAD, which also gave the vibrations, and relaxed with its cell in r²SCAN (our DFT code). The gap with vibrations is from one snapshot, so its difference from the gap at rest is noisy. A gap is at Γ. It passes over one filled level for every 20 anions, and up to as many empty ones that are spread over fewer than ten atoms. The optical permittivity is from r²SCAN in VASP.", "check_against_measurements": {"summary": "Barriers for holes were compared with 18 photoemission values from three groups, mostly of simple oxides on GaN. A change of insulator within one group's values was 0.63 eV off, against 1.03 eV for predicting no change, but among the metal oxides alone it was hardly better than predicting no change. Barriers for electrons failed the same check (1.6 eV off, no better than no change), and oxynitrides, the interface's own dipole and the other properties are unchecked.", "properties": {"barrier for holes": {"bar": "missed, with an error in a change of 0.63 eV, where 0.5 was allowed and predicting no change gives 1.03", "least_change_taken_as_resolved": "0.65 eV"}}, "failed": {"barrier for electrons": "an error in a change of 1.63 eV, against a bar of 0.50 and 1.60 for predicting no change"}}, "known_limit": "Against 12 measured cases on GaN and SiC, ten of this method's conduction edges were within about 0.8 eV, as often high as low. MgO's was about 3 eV too low, and that of an oxide of Al and Ti 1.5 eV too high. So a change in the barrier for electrons between insulators was no better than predicting none.", "caveats": ["By our own rule, a cell is partly crystallised if its cations' strongest Bragg peak is over half a perfect crystal's. Glassy ones have 0.15 to 0.4 of it, and some lie between.", "The hybrid's gaps of these glasses can miss those of real films by about 2 eV either way. Silica's is 9.9 eV against a measured 8.9 (Afanas'ev and Stesmans, 2000), and MgO's barriers on GaN are 2.3 eV for holes and 0.1 for electrons, against a measured 1.2 and 2.8 (Supardan and colleagues, 2019)."], "quench_ps": 13.8, "partly_crystallised": false, "density_g_cm3": 5.122, "optical_permittivity_zz": 3.445, "gap_ev": {"r2scan": 3.964, "hse06": 4.949, "dielectric_dependent_pbe0": 6.067, "dielectric_dependent_pbe0_with_vibrations": 5.667}, "cations": {"Hf": {"anions_around": 5.824, "median_bond_angstrom": 2.126}, "Si": {"anions_around": 4.0, "median_bond_angstrom": 1.689}}, "largest_force_left_ev_angstrom": 0.05, "structure_from_learned_potential": {"lattice_angstrom": [[11.638, 0.0, 0.0], [0.0, 11.638, 0.0], [0.0, 0.0, 11.638]], "sites_fractional": [["Hf", 0.6009, 0.3912, 0.6205], ["O", 0.3881, 0.1917, 0.6591], ["O", 0.6095, 0.3585, 0.0084], ["O", 0.7919, 0.4217, 0.6659], ["N", 0.2201, 0.0913, 0.5302], ["O", 0.954, 0.957, 0.0709], ["Hf", 0.6183, 0.9193, 0.1494], ["Hf", 0.1909, 0.6313, 0.4614], ["N", 0.0309, 0.4018, 0.6218], ["Si", 0.7016, 0.8904, 0.4359], ["N", 0.1409, 0.3897, 0.8226], ["O", 0.7103, 0.2538, 0.5331], ["Si", 0.5399, 0.605, 0.8078], ["Si", 0.0243, 0.2479, 0.0763], ["O", 0.4883, 0.0131, 0.1988], ["O", 0.2886, 0.3896, 0.2432], ["O", 0.9522, 0.8071, 0.7759], ["Si", 0.3538, 0.2874, 0.1631], ["O", 0.0688, 0.4632, 0.3202], ["O", 0.8182, 0.058, 0.6774], ["Si", 0.7251, 0.5207, 0.4209], ["Hf", 0.2311, 0.2364, 0.9016], ["N", 0.9145, 0.1752, 0.1392], ["O", 0.5195, 0.3281, 0.4555], ["Hf", 0.7178, 0.0795, 0.8051], ["Si", 0.1254, 0.4909, 0.7026], ["O", 0.4851, 0.319, 0.2069], ["N", 0.3355, 0.5208, 0.438], ["O", 0.6028, 0.9233, 0.9813], ["N", 0.6184, 0.8063, 0.5245], ["O", 0.468, 0.2698, 0.8506], ["N", 0.6891, 0.27, 0.8031], ["O", 0.8117, 0.0805, 0.9441], ["O", 0.2602, 0.3303, 0.5445], ["Si", 0.5852, 0.3476, 0.8719], ["Si", 0.26, 0.2094, 0.6086], ["O", 0.7586, 0.6471, 0.3815], ["N", 0.6838, 0.8942, 0.7655], ["O", 0.278, 0.7751, 0.4803], ["Hf", 0.6115, 0.1857, 0.4071], ["Hf", 0.6586, 0.3851, 0.1659], ["O", 0.5503, 0.6846, 0.6855], ["Si", 0.3811, 0.0546, 0.273], ["N", 0.9161, 0.2626, 0.7609], ["N", 0.9599, 0.6608, 0.9549], ["N", 0.3014, 0.9515, 0.3421], ["Si", 0.4366, 0.1503, 0.7831], ["Hf", 0.3296, 0.7436, 0.9069], ["O", 0.9902, 0.1622, 0.5432], ["O", 0.9746, 0.3592, 0.0112], ["Hf", 0.5318, 0.8828, 0.6618], ["Si", 0.0314, 0.7107, 0.8303], ["Si", 0.3238, 0.4566, 0.5684], ["Si", 0.3024, 0.8015, 0.344], ["O", 0.8603, 0.3922, 0.2196], ["Hf", 0.0398, 0.4969, 0.9482], ["N", 0.858, 0.4581, 0.4521], ["O", 0.7885, 0.6815, 0.6345], ["Si", 0.0503, 0.3009, 0.7329], ["Si", 0.6082, 0.8333, 0.8764], ["Hf", 0.7505, 0.6947, 0.2195], ["O", 0.1059, 0.3035, 0.1751], ["Si", 0.1536, 0.4312, 0.2068], ["O", 0.4042, 0.6113, 0.8434], ["O", 0.3188, 0.1585, 0.2039], ["O", 0.7498, 0.0208, 0.1521], ["O", 0.5415, 0.0651, 0.7556], ["N", 0.5913, 0.4716, 0.7967], ["O", 0.65, 0.0218, 0.4365], ["N", 0.6271, 0.6882, 0.8947], ["N", 0.2312, 0.5495, 0.6306], ["O", 0.6432, 0.4655, 0.3207], ["N", 0.0259, 0.581, 0.7605], ["N", 0.3444, 0.7021, 0.0785], ["O", 0.0364, 0.9622, 0.6333], ["O", 0.5788, 0.7429, 0.1409], ["Si", 0.6549, 0.6779, 0.5856], ["N", 0.7053, 0.235, 0.2636], ["O", 0.1688, 0.7398, 0.8513], ["Si", 0.4542, 0.6896, 0.1769], ["Si", 0.8106, 0.356, 0.7936], ["O", 0.103, 0.175, 0.9875], ["O", 0.8341, 0.465, 0.8826], ["O", 0.4753, 0.5569, 0.2101], ["Si", 0.8476, 0.2452, 0.2473], ["O", 0.3298, 0.1041, 0.8586], ["O", 0.9301, 0.269, 0.3641], ["O", 0.4287, 0.7689, 0.2911], ["O", 0.4247, 0.1111, 0.3995], ["O", 0.4095, 0.9579, 0.5708], ["N", 0.1464, 0.1895, 0.7076], ["O", 0.0269, 0.643, 0.5135], ["O", 0.7845, 0.7679, 0.0566], ["Hf", 0.9651, 0.7897, 0.0862], ["Si", 0.3324, 0.0172, 0.4741], ["O", 0.6977, 0.8493, 0.2988], ["N", 0.6361, 0.54, 0.5336], ["Si", 0.0877, 0.084, 0.6016], ["N", 0.2119, 0.6978, 0.2868], ["Hf", 0.4514, 0.4479, 0.341], ["O", 0.8299, 0.8875, 0.4891], ["Hf", 0.8732, 0.9004, 0.6532], ["Hf", 0.774, 0.6167, 0.96], ["Si", 0.9388, 0.4125, 0.3395], ["Hf", 0.8833, 0.2908, 0.562], ["N", 0.1488, 0.5352, 0.1033], ["O", 0.7295, 0.5473, 0.112], ["O", 0.9178, 0.7124, 0.2259], ["O", 0.4372, 0.4302, 0.6411], ["Hf", 0.9164, 0.564, 0.6069], ["O", 0.463, 0.8396, 0.8301], ["O", 0.1338, 0.7742, 0.0813], ["Si", 0.8568, 0.0541, 0.0721], ["Si", 0.2075, 0.6736, 0.1423], ["O", 0.3163, 0.3039, 0.0324]]}, "structure_after_r2scan": {"lattice_angstrom": [[11.354, -0.315, -0.258], [-0.315, 11.743, -0.046], [-0.258, -0.046, 11.833]], "sites_fractional": [["Hf", 0.6085, 0.3769, 0.6036], ["O", 0.3971, 0.1854, 0.6791], ["O", 0.635, 0.3285, 0.0057], ["O", 0.7945, 0.4285, 0.6539], ["N", 0.2232, 0.0927, 0.5373], ["O", 0.9478, 0.9595, 0.0496], ["Hf", 0.5948, 0.9201, 0.1554], ["Hf", 0.2121, 0.6269, 0.4634], ["N", 0.0349, 0.3975, 0.6206], ["Si", 0.6966, 0.8826, 0.4308], ["N", 0.1374, 0.3911, 0.825], ["O", 0.714, 0.239, 0.5324], ["Si", 0.5385, 0.6102, 0.811], ["Si", 0.0202, 0.2462, 0.0761], ["O", 0.4852, 0.0344, 0.2094], ["O", 0.2914, 0.397, 0.2492], ["O", 0.9528, 0.8026, 0.7722], ["Si", 0.3483, 0.2938, 0.1713], ["O", 0.0762, 0.4651, 0.3211], ["O", 0.8221, 0.0441, 0.6774], ["Si", 0.7323, 0.5195, 0.4096], ["Hf", 0.2266, 0.2455, 0.9089], ["N", 0.9117, 0.1676, 0.1397], ["O", 0.5253, 0.3198, 0.4558], ["Hf", 0.7224, 0.0993, 0.7935], ["Si", 0.1304, 0.4905, 0.7062], ["O", 0.4866, 0.3283, 0.2067], ["N", 0.3487, 0.5144, 0.4537], ["O", 0.5679, 0.9166, 0.989], ["N", 0.6133, 0.7918, 0.5153], ["O", 0.4547, 0.2969, 0.861], ["N", 0.6736, 0.2903, 0.7788], ["O", 0.7983, 0.0885, 0.9416], ["O", 0.2723, 0.3284, 0.5649], ["Si", 0.5896, 0.3571, 0.8768], ["Si", 0.268, 0.2069, 0.6229], ["O", 0.772, 0.6415, 0.3658], ["N", 0.6523, 0.9114, 0.7568], ["O", 0.3124, 0.7719, 0.4769], ["Hf", 0.6114, 0.1723, 0.4017], ["Hf", 0.6656, 0.3736, 0.163], ["O", 0.5506, 0.6663, 0.6768], ["Si", 0.3721, 0.0622, 0.2777], ["N", 0.9052, 0.2602, 0.7506], ["N", 0.9541, 0.6558, 0.9483], ["N", 0.2955, 0.9542, 0.3472], ["Si", 0.4365, 0.1642, 0.8118], ["Hf", 0.3315, 0.7315, 0.9086], ["O", 0.986, 0.1563, 0.5403], ["O", 0.9695, 0.3524, 0.0096], ["Hf", 0.5166, 0.8547, 0.6469], ["Si", 0.0252, 0.705, 0.8298], ["Si", 0.3371, 0.457, 0.5835], ["Si", 0.3122, 0.807, 0.3416], ["O", 0.8621, 0.3831, 0.2166], ["Hf", 0.0267, 0.4933, 0.9426], ["N", 0.8631, 0.4543, 0.4456], ["O", 0.7926, 0.6795, 0.6235], ["Si", 0.0486, 0.298, 0.7312], ["Si", 0.5873, 0.8496, 0.8721], ["Hf", 0.7513, 0.7015, 0.2098], ["O", 0.1037, 0.3046, 0.1779], ["Si", 0.1534, 0.4341, 0.207], ["O", 0.3986, 0.6029, 0.8389], ["O", 0.3087, 0.1661, 0.2131], ["O", 0.7438, 0.0036, 0.1418], ["O", 0.5479, 0.0926, 0.8212], ["N", 0.6122, 0.4972, 0.8508], ["O", 0.6452, 0.0114, 0.4297], ["N", 0.6207, 0.711, 0.8881], ["N", 0.2433, 0.5471, 0.6387], ["O", 0.6497, 0.453, 0.3137], ["N", 0.0273, 0.5791, 0.7542], ["N", 0.3422, 0.6906, 0.079], ["O", 0.04, 0.958, 0.6278], ["O", 0.5787, 0.742, 0.1335], ["Si", 0.6526, 0.667, 0.5761], ["N", 0.7056, 0.2224, 0.2658], ["O", 0.1674, 0.735, 0.8585], ["Si", 0.453, 0.6951, 0.1796], ["Si", 0.8101, 0.3624, 0.7788], ["O", 0.0968, 0.177, 0.9891], ["O", 0.8453, 0.4612, 0.8748], ["O", 0.4754, 0.5797, 0.2455], ["Si", 0.8499, 0.2348, 0.2469], ["O", 0.3223, 0.1166, 0.8767], ["O", 0.9381, 0.2688, 0.3628], ["O", 0.4346, 0.8023, 0.2702], ["O", 0.4212, 0.1191, 0.4044], ["O", 0.421, 0.9687, 0.57], ["N", 0.1442, 0.1889, 0.7091], ["O", 0.045, 0.6376, 0.5116], ["O", 0.7838, 0.7538, 0.0464], ["Hf", 0.9625, 0.7954, 0.0738], ["Si", 0.3323, 0.0223, 0.4781], ["O", 0.69, 0.8446, 0.296], ["N", 0.6353, 0.5328, 0.5144], ["Si", 0.0867, 0.0837, 0.6005], ["N", 0.2247, 0.6925, 0.2892], ["Hf", 0.4624, 0.4528, 0.3511], ["O", 0.8292, 0.8855, 0.485], ["Hf", 0.875, 0.8951, 0.6481], ["Hf", 0.7538, 0.6073, 0.9519], ["Si", 0.9428, 0.4109, 0.337], ["Hf", 0.8896, 0.2884, 0.5511], ["N", 0.14, 0.5338, 0.1055], ["O", 0.7225, 0.5417, 0.1095], ["O", 0.9199, 0.7454, 0.222], ["O", 0.4605, 0.4339, 0.6536], ["Hf", 0.9235, 0.5676, 0.5987], ["O", 0.4421, 0.8328, 0.8135], ["O", 0.1337, 0.7734, 0.0909], ["Si", 0.8487, 0.0494, 0.0646], ["Si", 0.2049, 0.6706, 0.1446], ["O", 0.3092, 0.3141, 0.0431]]}, "run_times": ["r²SCAN and HSE06 on the channel's crystal in our DFT code (8 atoms): 8 s on 16 vCPUs (Intel Xeon).", "melt, quench and vibrations of the glass with PET-MAD, 6 runs (115 atoms): 2,382 to 3,202 s each on 4 vCPUs (AMD EPYC).", "r²SCAN relaxation of the glass in our DFT code, 6 runs (115 atoms): 391 to 958 s each on 16 vCPUs (Intel Xeon).", "levels of the glass in our DFT code, once with HSE06 and twice with dielectric-dependent PBE0, 6 runs (115 atoms): 568 to 1,178 s each on 16 vCPUs (Intel Xeon).", "melt and quench of the insulator on the channel with PET-MAD, 10 runs (288 atoms): 1,034 to 2,048 s each on 16 vCPUs (AMD EPYC, Intel Xeon).", "r²SCAN relaxation of the stack in our DFT code, 10 runs (384 atoms): 244 to 732 s each on 16 vCPUs (Intel Xeon)."]}